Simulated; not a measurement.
{"formula": "Ca2MnTaO6", "space_group": "P-1", "property": "electric field gradients and quadrupole couplings", "method": {"name": "r²SCAN+U (U = 1.7 eV on Mn)", "program": "dft", "known_error": "In our tests on 74 crystals, none a known magnet or with a U, 83 quadrupole couplings lay typically 10% from the measured ones, but small ones can be far off, and in four salts with nearly degenerate d orbitals Fe's Mössbauer splittings were mostly 1.6 to 3 times too large."}, "notes": ["The gradients are for atoms at rest. Vzz is the tensor's principal value of largest size. A coupling is the size of eQVzz/h, for the isotope's tabulated quadrupole moment Q (Stone, IAEA, INDC(NDS)-0833, 2021). A site's number counts its element's sites in the structure's order.", "Spin–orbit coupling is left out, which can move the gradients at and beside Ta. In our tests it moved some heavy elements' by next to nothing, and Bi's in Bi₂Se₃ by over half.", "The gradients are those of the magnetic state, whose order, uneven filling of the orbitals or slight distortion can give a site a gradient or an asymmetry that the structure's symmetry forbids. Where it makes a site's atoms differ, the largest is given. An NQR line leaves out the hyperfine field of that order, which would split it.", "The remaining notes are on the crystal's structure and ground state.", "In our tests on oxides, the gap in r²SCAN with a U missed measured ones by 0.5 eV on average, and was about as often too wide as too narrow.", "r²SCAN+U can choose the wrong magnetic order, or give one to a crystal that really has none."], "caution": "Some of these results are doubtful; see the notes after them.", "values": {"sites": {"Ca1": {"Vzz_1e21_V_per_m2": -2.63, "asymmetry": 0.91, "isotope": "43Ca", "quadrupole_coupling_size_MHz": 2.6, "highest_NQR_line_MHz": 0.507}, "Ca2": {"Vzz_1e21_V_per_m2": -1.86, "asymmetry": 0.11, "isotope": "43Ca", "quadrupole_coupling_size_MHz": 1.83, "highest_NQR_line_MHz": 0.392}, "Mn1": {"Vzz_1e21_V_per_m2": -3.5, "asymmetry": 0.07, "Vzz_axis": "at 83° to its shortest bond (to O)", "isotope": "55Mn", "quadrupole_coupling_size_MHz": 27.9, "highest_NQR_line_MHz": 8.36}, "Mn2": {"Vzz_1e21_V_per_m2": -3.18, "asymmetry": 0.23, "Vzz_axis": "at 89° to its shortest bond (to O)", "isotope": "55Mn", "quadrupole_coupling_size_MHz": 25.4, "highest_NQR_line_MHz": 7.54}, "Ta1": {"Vzz_1e21_V_per_m2": -17.6, "asymmetry": 0.23, "isotope": "181Ta", "quadrupole_coupling_size_MHz": 1347, "highest_NQR_line_MHz": 287}, "Ta2": {"Vzz_1e21_V_per_m2": -19.3, "asymmetry": 0.19, "isotope": "181Ta", "quadrupole_coupling_size_MHz": 1481, "highest_NQR_line_MHz": 316}, "O1": {"Vzz_1e21_V_per_m2": 4.95, "asymmetry": 0.04, "isotope": "17O", "quadrupole_coupling_size_MHz": 3.06, "highest_NQR_line_MHz": 0.918}, "O2": {"Vzz_1e21_V_per_m2": -1.53, "asymmetry": 0.19, "isotope": "17O", "quadrupole_coupling_size_MHz": 0.946, "highest_NQR_line_MHz": 0.282}, "O3": {"Vzz_1e21_V_per_m2": -1.5, "asymmetry": 0.22, "isotope": "17O", "quadrupole_coupling_size_MHz": 0.93, "highest_NQR_line_MHz": 0.276}, "O4": {"Vzz_1e21_V_per_m2": 4.74, "asymmetry": 0.21, "isotope": "17O", "quadrupole_coupling_size_MHz": 2.93, "highest_NQR_line_MHz": 0.872}, "O5": {"Vzz_1e21_V_per_m2": 4.67, "asymmetry": 0.49, "isotope": "17O", "quadrupole_coupling_size_MHz": 2.89, "highest_NQR_line_MHz": 0.831}, "O6": {"Vzz_1e21_V_per_m2": 4.92, "asymmetry": 0.21, "isotope": "17O", "quadrupole_coupling_size_MHz": 3.04, "highest_NQR_line_MHz": 0.905}}}, "structure": {"cell": {"a": 5.494, "b": 5.646, "c": 7.575, "alpha": 89.64, "beta": 89.79, "gamma": 85.92}, "sites": [["Ca", "2i", -0.0003, 0.4499, 0.7515], ["Ca", "2i", 0.4838, 0.0511, 0.2501], ["Mn", "1a", 0, 0, 0], ["Mn", "1h", 0.5, 0.5, 0.5], ["Ta", "1b", 0, 0, 0.5], ["Ta", "1e", 0.5, 0.5, 0], ["O", "2i", 0.0893, 0.0281, 0.7539], ["O", "2i", 0.1833, 0.2791, 0.4501], ["O", "2i", 0.2172, 0.3146, 0.0436], ["O", "2i", 0.2955, 0.8009, 0.0449], ["O", "2i", 0.3033, 0.7937, 0.4541], ["O", "2i", 0.4137, 0.5292, 0.7455]], "relaxed_in": "r²SCAN+U (U = 1.7 eV on Mn)", "starting_structure": "a guess, made by putting other elements into another crystal's structure, and relaxing or resizing it with learned potentials"}, "ground_state": {"method": "r²SCAN+U", "program": "dft", "energy_above_hull_meV_per_atom": 0, "magnetic_order": "antiferromagnetic"}, "notes_on_the_results": {"notes": ["By Löwdin's projections, Mn1's d orbitals hold 5.01 electrons, and dxy + dx²−y² − (dxz + dyz)/2 − dz² is −0.42, with z along the axis of Vzz; Mn2's d orbitals hold 5.01 electrons, and dxy + dx²−y² − (dxz + dyz)/2 − dz² is −0.43, with z along the axis of Vzz. These counts move charge from anions to cations, so they compare only between sites with like neighbours, and to about 0.03 electron. A positive imbalance makes Vzz more positive, but uneven p orbitals, which aren't counted, often outweigh it.", "Where the asymmetry is near 1, Vzz's sign and axis say little.", "The remaining notes are on the crystal's structure and ground state.", "In rougher runs, whose k-points may differ, another magnetic order lies only 1.3 meV per Mn above the one that is given, and has a gap in r²SCAN+U that is about 0.4 eV narrower.", "The electrons with a U may settle in several states, and this is the lowest that a search found in this cell."]}, "run_times": {"this_property": ["r²SCAN+U single point with electric field gradients (40 atoms, 96 k-points, spin-polarised): 99 s on 16 vCPUs (AMD EPYC).", "r²SCAN+U single point (40 atoms, 96 k-points, spin-polarised): 1.9 min on 16 vCPUs (AMD EPYC).", "Together these used 56 vCPU-minutes."]}}